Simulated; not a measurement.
{"formula": "TlBaTeBr", "space_group": "R-3m", "property": "refractive index and optical absorption", "method": {"name": "r²SCAN with spin–orbit coupling, by independent particles, with the shift that would give HSE06's gap without the coupling, and without excitons, local fields or phonons", "program": "dft", "known_error": "In our tests it missed 15 measured gaps of compounds of Tl, Pb or Bi by 0.4 eV on average, mostly too low, and eight refractive indices were 4% too high."}, "notes": ["Each transition is smeared by 0.1 eV, which limits how well an onset is placed.", "In our tests on five halides of Tl or Pb, HSE06's gap with the coupling was 0.4 to 1.0 eV narrower than the measured one.", "The remaining notes are on the crystal's structure and ground state.", "Without spin–orbit coupling, the gap in r²SCAN+rVV10 of a halide of Tl or Pb is typically about 10% too narrow.", "With spin–orbit coupling a gap in r²SCAN+rVV10 is usually too narrow, so it needn't be nearer the real one than the gap without."], "caution": "Some of these results are doubtful; see the notes after them.", "values": {"refractive_index_at_long_wavelengths": 2.46, "electronic_permittivity": 6.06, "refractive_index_at_589_nm": 2.88, "refractive_index_at_589_nm_by_polarisation": {"across c": 2.92, "along c": 2.8}, "birefringence_at_long_wavelengths": 0.068, "birefringence_at_589_nm": 0.118, "abbe_number": null, "onset_of_direct_absorption_at_1_per_μm_eV": 2.22, "onset_above_band_gap_eV": 0.2, "onset_of_direct_absorption_at_10_per_μm_eV": 2.43, "direct_absorption_at_589_nm_per_μm": 0.46, "efficiency_of_an_ideal_solar_cell_0.5_μm_thick_by_direct_absorption_percent": 18.0}, "structure": {"cell": {"a": 5.032, "c": 43.549}, "sites": [["Tl", "6c", 0, 0, 0.1944], ["Ba", "6c", 0, 0, 0.3893], ["Te", "6c", 0, 0, 0.1017], ["Br", "6c", 0, 0, 0.3081]], "relaxed_in": "r²SCAN+rVV10", "starting_structure": "a calculated one from the Alexandria database"}, "ground_state": {"method": "r²SCAN+rVV10", "program": "dft", "energy_above_hull_meV_per_atom": 70, "magnetic_order": "none"}, "notes_on_the_results": {"notes": ["Every transition is moved up by 0.27 eV, which without the coupling would make the least direct gap 2.38 eV, as in HSE06. The coupling narrows r²SCAN's least direct gap by 0.36 eV, to 1.75 eV, which the shift makes 2.02 eV. It narrows r²SCAN's band gap by 0.33 eV, and the same change turns the 2.35 eV in HSE06 into 2.02 eV.", "The absorption at 589 nm is rough: near that height above the edge, a sum on this k-mesh without the coupling can give over three times the converged absorption. The absorption that is given below without the coupling is the converged one.", "The polarisations' onsets lie close together: their spread, from where one reaches 1 per μm to where all do, is 0.03 eV.", "Up to 9 eV, the mean ε₂, smoothed by 0.1 eV, has peaks of 3.1 at 2.6 eV, 10 at 4.0 eV and 3.8 at 7.7 eV.", "Light of 589 nm lies above the direct gap, so the index there is the real part of a complex one, which we haven't tested and which can change fast with the wavelength. The mean index rises by 0.2454 from 656 to 486 nm, for an Abbe number of 7.7, which doesn't count, since the crystal absorbs at or near those wavelengths.", "Sunlight (AM1.5G) offers 14.2 mA/cm² above the band gap of 2.02 eV, of which a film 500 nm thick on a mirror, with no reflection at its front, absorbs 11.4. With only the radiative loss of a perfect absorber with that gap, a film's efficiency would be 18.0%.", "Without the coupling, by the same functional and shift, absorption would reach 1 per μm at 2.46 eV, which is 0.11 eV above its band gap of 2.35 eV; the spread between polarisations would be 0.12 eV; the index at 589 nm would be 2.69; a film's efficiency would be 12.9%."]}, "run_times": {"this_property": ["r²SCAN single point, 2 runs (8 atoms): 8 s (49 k-points) and 12 s (128 k-points) on 4 vCPUs (Intel Xeon).", "r²SCAN single point with band energies, 3 runs (8 atoms, 49 k-points): from 12 s (bands at 19 k-points) to 22 s (bands at 52 k-points) on 4 vCPUs (Intel Xeon), summing to 51 s.", "HSE06 single point with band energies (8 atoms, 49 k-points, bands at 5 k-points): 44 s on 16 vCPUs (Intel Xeon).", "r²SCAN+SOC single point with band energies (8 atoms, 49 k-points, with a search for the band edges over many further k-points): 10 s on 16 vCPUs (Intel Xeon).", "r²SCAN+SOC single point with independent-particle optics (8 atoms, 64 k-points, 4,096-point k-mesh for the optics, 220 bands): 6.1 min on 16 vCPUs (AMD EPYC).", "r²SCAN single point with independent-particle optics (8 atoms, 64 k-points, 4,096-point k-mesh for the optics, 110 bands): 44 s on 16 vCPUs (AMD EPYC).", "r²SCAN single point with independent-particle optics (8 atoms, 64 k-points, 110 bands, k·p interpolation between the k-points): 42 s on 4 vCPUs (Intel Xeon).", "Together these used 2.2 vCPU-hours."]}}